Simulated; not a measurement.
{"formula": "BaS2O7", "space_group": "P-1", "property": "point defect", "of": {"defect": "F on O's site", "site": ["O", "2i", -0.1075, 0.7036, 0.7744]}, "method": {"name": "r²SCAN supercell at one k-point, searched from several starting structures in PBEsol, corrected for its size, and set against HSE06's band edges", "program": "VASP 6.6.1, with our DFT code for the band edges and the permittivity, and pydefect 0.10.1 for the correction"}, "notes": ["Only the nearest neighbours are listed, so longer bonds may be left out.", "The remaining notes are on the crystal's structure and ground state.", "The gap in r²SCAN is typically 20 to 30% too narrow, by our tests."], "caution": "Some of these results are doubtful; see the notes after them.", "structure": {"cell": {"a": 5.202, "b": 8.038, "c": 10.257, "alpha": 99.65, "beta": 103.44, "gamma": 108.95}, "sites": [["Ba", "1a", 0, 0, 0], ["Ba", "1h", 0.5, 0.5, 0.5], ["S", "2i", -0.007, 0.6942, 0.2783], ["S", "2i", 0.1703, 0.6917, 0.7803], ["O", "2i", 0.0018, 0.8039, 0.18], ["O", "2i", 0.195, 0.2939, 0.6408], ["O", "2i", -0.1075, 0.7036, 0.7744], ["O", "2i", 0.1736, 0.5161, 0.8345], ["O", "2i", 0.2658, 0.6976, 0.3536], ["O", "2i", 0.2116, 0.6646, 0.6448], ["O", "2i", 0.3993, 0.8399, 0.8903]], "relaxed_in": "r²SCAN", "starting_structure": "a guess, made by putting other elements into another crystal's structure, and relaxing or resizing it with learned potentials"}, "values": {"stable_charges": null, "transition_levels": null, "formation_energy_with_fermi_level_at_valence_band_top_eV": null, "formation_energy_with_fermi_level_in_mid_gap_eV": null}, "ground_state": {"method": "r²SCAN", "program": "our DFT code", "energy_above_hull_meV_per_atom": 14, "magnetic_order": "none"}, "notes_on_the_results": {"notes": ["Charges from +1 to −3 were calculated, in a supercell of 60 atoms whose images lie 10.8 Å apart. There, at one mean-value k-point, away from Γ, VASP relaxed 20 defect structures with PBEsol, and then, with r²SCAN, the best at each charge that the defect held. A relaxation stops, often at its first step in the second functional, once it is predicted to gain under 4 meV more in the first or 8 meV in the second, and that gain is counted. One that runs out of steps may have up to 50 meV left. The size correction (after Kumagai and Oba) uses a static permittivity of 4.4 to 7.7 by axis. Of three sites it is on the one that is lowest at a charge of +1, by 0.03 and 0.24 eV in PBEsol. Its other charges were started only there, and on another site its levels may differ. Of the seven sites that O has, only three were calculated.", "The band edges are HSE06's, by our DFT code, 7.0 eV apart. Aligned by the mean electrostatic potential, HSE06's valence-band top lies 0.87 eV below r²SCAN's, and its conduction-band bottom 0.26 eV above r²SCAN's, whose gap is 5.89 eV with the supercell's settings. Unless it is said below, a deep level stays put while those edges move, so its depth changes by that edge's shift.", "The defect's levels aren't settled, since at a charge of −3 the whole cell rearranged. Started from the same rearrangement, the perfect supercell gains nothing that matters in PBEsol, so the rearrangement is the defect's own, and reaches too far for this cell.", "The study goes on without counting those runs of the defect, so none of the numbers below is settled. As the Fermi level rises through the gap, the defect's charge goes from +1 to 0, then −1, then −3. (+1/0) isn't settled: it comes out 2.33 eV above the valence-band top and 4.69 eV below the conduction-band bottom, but would move towards the trapped hole's level by as much as that one is too deep. The crossing (+1/−1) doesn't depend on that, and lies 2.72 eV above the valence-band top. (0/−1) lies 3.11 eV above the valence-band top and 3.92 eV below the conduction-band bottom: its hole traps itself on a single S (one with 3 O neighbours). That comes from the closed shell's own orbital, counted from the band edge, which avoids the self-interaction that spreads such a carrier. This level moves with that edge, so HSE06's shift is no part of its depth. In our tests a carrier that spreads this far over its neighbours came out 0.2 to 0.3 eV too deep in a cell of the usual size. (−1/−3) lies 5.10 eV above the valence-band top and 1.92 eV below the conduction-band bottom. It takes more than one electron at once (negative U), and there the charge −2 lies 0.15 eV higher.", "At a charge of +1, it has 1 S at 1.62 Å, where O had 1 S at 1.47 Å, and lies 0.4 Å off the site. At a charge of −1, it has 2 Ba at 2.47 to 2.54 Å, 1 S at 2.79 Å and 1 O at 2.99 Å, where O had 1 S at 1.47 Å and 1 O at 2.42 Å, and lies 1.0 Å off the site, and 3 O atoms have moved 0.8 to 1.0 Å off their sites. At a charge of −3, it has 2 Ba at 2.43 Å and 3 O at 2.88 to 2.91 Å, where O had 1 S at 1.47 Å and 2 O at 2.41 Å (of which 1 S is now 3.21 Å away), and lies 1.2 Å off the site, and 3 O atoms have moved 1.2 to 1.4 Å off their sites. At a charge of 0 the defect has the trapped hole. 38% of its orbital is on one S, with 44% in all on three O and 14% on one F nearby. The S's 3 bonds to O, of 1.47 to 1.82 Å, shorten by between 0.02 and 0.20 Å. The S moves 0.23 Å relative to those neighbours. Farther out, one F at 2.79 Å moves most, by 0.51 Å inwards.", "Formation energy, not settled: 0.56 eV with the Fermi level in mid-gap (−1.37 eV at the valence-band top and −6.79 eV at the conduction-band bottom), under the conditions of growth that favour the defect most, with chemical potentials, counted from the elements at 0 K, of −2.50 eV for F and −1.59 eV for O, in equilibrium with elemental S, solid BaS₄O₁₃ from the Materials Project, solid BaSO₄ from the Materials Project and solid SO₂F₂ from the Materials Project. Where the energy is below zero, the defect would form until it had moved the Fermi level. These energies put the crystal 14 meV per atom above its competing phases of other formulas, which is within the functional's error, so it is taken as level with them, which narrows the chemical potentials' range or fixes them.", "At a charge of 0 the defect can capture an electron from the conduction-band bottom, which frees 3.92 eV. Its luminescence isn't settled, since its levels aren't, so these numbers are only for information. The atoms then move, by 6.3 amu^½ Å in mass-weighted distance, and give 2.18 eV to phonons, so the emission peaks at 1.74 eV. Of that relaxation, 0.54 eV is the correction for the cell's size, mostly for the ions' polarisation beyond it. The motion and its forces are only those within the cell. By the forces that set off that motion, the phonons' mean energy is 77 meV, and so the Huang–Rhys factor is 28. That makes the band 0.96 eV wide at half its height in the cold, and 1.01 eV at 300 K. The two states' parabolas cross 0.35 eV up, which is the classical barrier to capture without light. Any error in HSE06's gap passes into these energies.", "At a charge of +1 and −3 at least one starting structure didn't settle, or rearranged the whole cell, and is left out.", "These further numbers aren't settled. Another state at a charge of −3 isn't counted, since the whole cell rearranged. If it is counted, then by r²SCAN's own states, at +1, 0, −1, −2 and −3, without the trapped one, (−1/−3) lies 2.41 eV below the conduction-band bottom.", "The remaining notes are on the crystal's structure and ground state.", "The crystal's relaxation moved far from the starting structure."], "on_the_method": {"known_error": "Twenty donors' levels were 0.15 eV from measured ones on average, but the seven deeper than 0.1 eV were 0.4 off and the worst 1.4; formation energies were 0.5 eV off for Schottky and Frenkel pairs, nearly all in halides, and a like calculation of neutral oxygen vacancies was 0.8 eV off."}}, "run_times": {"this_property": ["Our DFT code, r²SCAN single point (20 atoms, 30 k-points): 9 s on 4 vCPUs (AMD EPYC).", "Our DFT code, HSE06 single point with band energies (20 atoms, 18 k-points, bands at 3 k-points): 2.8 min on 16 vCPUs (Intel Xeon).", "Our DFT code, r²SCAN single point with band energies (20 atoms, 64 k-points, bands at 4 k-points): 19 s on 16 vCPUs (Intel Xeon).", "Our DFT code, r²SCAN DFPT Γ-point phonons, permittivity and Born charges with their ground state (20 atoms, 30 k-points, further k-points of its own for the field's response): 65 s on 16 vCPUs (AMD EPYC).", "pydefect, finite-size charge corrections, 25 runs: 2 to 3 s each on 4 vCPUs, summing to 64 s.", "Its runs, timed or not, include those on the perfect crystal, and any on an element, but not those behind its hull of competing phases."]}}